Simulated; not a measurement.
{"formula": "Y4AgTe3", "space_group": "Cmmm", "property": "relaxed structure and formation energy", "method": {"name": "r²SCAN+rVV10", "program": "dft"}, "notes": ["A learned potential took the relaxation's first steps, and DFT finished it. No distortion of lower symmetry was looked for, except any that an order of spins or orbitals brings, so the crystal may be unstable against one.", "The values with spin–orbit coupling rest on a further run, with no atom moved. All the others leave it out.", "The hull is built from a list of measured and predicted phases of these elements, in the same method. Most of those were relaxed by a learned potential and then loosely by DFT, which in a few left the potential's cell as it was.", "In our tests the cohesive energies of 22 transition metals missed by 0.4 eV per atom on average, and a compound carries its elements' errors in proportion.", "The states at the Fermi level are averaged over about 0.1 eV.", "A label such as Y1 counts that element's sites, in the structure's order.", "The formation energy is relative to fcc Ag, hcp Y (ferromagnetic in r²SCAN+rVV10, unlike the real metal; the moments lower that metal by about 40 meV per Y atom) and trigonal Te.", "Our list of phases has no other structure of this formula, so none was compared."], "values": {"formation_energy_eV_per_atom": -1.227, "energy_above_hull_meV_per_atom": 36, "cohesive_energy_eV_per_atom": 4.73, "band_gap_eV": 0.0, "states_at_fermi_level_per_eV_per_atom": 0.67, "unenhanced_sommerfeld_coefficient_mJ_per_K2_per_mol_of_atoms": 1.57, "density_g_per_cm3": 6.19, "volume_Å3_per_atom": 28.38, "magnetic_order": "none", "formation_energy_with_spin_orbit_eV_per_atom": -1.221, "band_gap_with_spin_orbit_eV": 0.0, "states_at_fermi_level_with_spin_orbit_per_eV_per_atom": 0.66, "dimensions_of_bonding": 3, "is_polar": false, "nearest_neighbours_Å": {"Ag–Y": 2.94, "Y–Te": 3.05}, "neighbours": {"Ag": "6 Y (4 at 2.94 and 2 at 2.96 Å) [octahedron]", "Y1": "2 Ag at 2.94 Å and 4 Te (2 at 3.06 and 2 at 3.16 Å)", "Y2": "1 Ag at 2.96 Å and 5 Te (4 at 3.05 and 1 at 3.15 Å)", "Te1": "6 Y (2 at 3.15 and 4 at 3.16 Å)", "Te2": "6 Y (4 at 3.05 and 2 at 3.06 Å)"}, "lowest_mixture_of_other_formulas": [{"formula": "YTe", "space_group": "P6_3/mmc", "share_of_atoms": 0.75, "formation_energy_eV_per_atom": -1.578, "structure_is_by_analogy": true}, {"formula": "YAg", "space_group": "Pm-3m", "share_of_atoms": 0.25, "formation_energy_eV_per_atom": -0.317, "structure_is_from": "the Materials Project"}], "energy_above_that_mixture_meV_per_atom": 36}, "structure": {"cell": {"a": 8.852, "b": 12.23, "c": 4.195}, "sites": [["Ag", "2a", 0, 0, 0], ["Y", "4h", 0.2328, 0, 0.5], ["Y", "4i", 0, 0.2422, 0], ["Te", "2b", 0.5, 0, 0], ["Te", "4f", 0.25, 0.25, 0.5]], "relaxed_in": "r²SCAN+rVV10", "before_relaxation": {"source": "a calculated one from the Alexandria database", "space_group": "Cmmm", "cell": {"a": 8.894, "b": 12.293, "c": 4.232}, "sites": [["Ag", "2a", 0, 0, 0], ["Y", "4h", 0.2357, 0, 0.5], ["Y", "4i", 0, 0.244, 0], ["Te", "2b", 0.5, 0, 0], ["Te", "4f", 0.25, 0.25, 0.5]]}}, "notes_on_the_results": {"notes": ["Through its 4 Te, Y1 shares edges with 5 Y, and corners with 10 Y (Y–Te–Y 83 to 180°). Through its 5 Te, Y2 shares edges with 8 Y, and corners with 9 Y (Y–Te–Y 86 to 180°). That count leaves out Ag.", "The YTe in the mixture lies 35 meV per atom below a measured form, which is in space group Fm-3m (COD 9008769).", "No lower state came from starting with parallel or opposed spins. The first, coarse run had moments, which died in the relaxation."], "on_the_method": {"known_error": "On compounds with a large volume per atom in our tests, it missed measured formation enthalpies by 0.06 eV per atom and volumes by 1.7% on average. Its competing phases and elements may have used any of our builds. Put on one zero, their energies agreed within 0.13 meV per atom in nine of ten, but about one magnetic run in fifty ended in another state."}}, "run_times": {"relaxation_and_ground_state": ["The learned potential PET-MAD, first guess at the structure, which DFT may not use (8 atoms): 15 s on 4 vCPUs (Intel Xeon).", "r²SCAN+rVV10 single point, 7 runs (8 atoms): from 23 s (144 k-points, light settings) to 51 s (144 k-points, spin-polarised, light settings) on 4 vCPUs (Intel Xeon), summing to 3.9 min.", "r²SCAN+rVV10 single point, 4 runs (spin-polarised, light settings): from 16 s (8 atoms, 144 k-points) to 41 s (16 atoms, 72 k-points) on 16 vCPUs (Intel Xeon), summing to 1.7 min.", "r²SCAN+rVV10 relaxation, 2 runs (8 atoms, 168 k-points, spin-polarised, 5 steps): 36 to 39 s each on 16 vCPUs (Intel Xeon).", "r²SCAN+rVV10 single point with band energies (8 atoms, 224 k-points, bands at 183 k-points): 10 s on 16 vCPUs (Intel Xeon).", "r²SCAN+rVV10 single point with density of states (8 atoms, 105 k-points, 840-point k-mesh for the density of states): 9 s on 16 vCPUs (Intel Xeon).", "r²SCAN+rVV10+SOC single point with density of states (8 atoms, 105 k-points, 840-point k-mesh for the density of states): 28 s on 16 vCPUs (Intel Xeon).", "Together these used 76 vCPU-minutes."]}}